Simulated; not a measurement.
{"material": "amorphous AlGaO₃ on monolayer MoTe₂", "family": "amorphous insulators on monolayer channels", "design": {"channel": "MoTe2", "host": "Al", "guest": "Ga", "share": 0.5, "nitrogen": 0}, "what": "one cell of amorphous AlGaO₃", "formula": "Al25Ga25O75", "method": "Quenched from the melt with the learned potential PET-MAD, which also gave the vibrations, and relaxed with its cell in r²SCAN (our DFT code). The gap with vibrations is from one snapshot, so its difference from the gap at rest is noisy. A gap is at Γ. It passes over one filled level for every 20 anions, and up to as many empty ones that are spread over fewer than ten atoms. The optical permittivity is from r²SCAN in VASP.", "check_against_measurements": {"summary": "This method failed its check, against 20 barriers for holes by photoemission on MoS₂ and WS₂ of one or more layers. A change of insulator was 1.31 eV off (root mean square), where 0.5 was allowed and predicting no change gives 1.28. The values were 1.0 eV off, and the worst, one each of TiO₂ and ZnO, 2.5 eV. Three changes of channel on silica were 0.95 eV off, against 0.57. Six conduction edges by internal photoemission were from 0.4 eV too low to 1.4 eV too high. These figures are from before hydrogen was tethered to the anions in the melt. The channel's gap, which the barrier for electrons subtracts, is unchecked, as are the density, the permittivity and the bonds.", "properties": {}}, "caveats": ["By our own rule, a cell is partly crystallised if its cations' strongest Bragg peak is over half a perfect crystal's. Glassy ones have 0.15 to 0.4 of it, and some lie between.", "The hybrid's gaps of these glasses can miss those of real films by about 2 eV either way. Silica's is 9.9 eV against a measured 8.9 (Afanas'ev and Stesmans, 2000)."], "quench_ps": 15.0, "partly_crystallised": false, "density_g_cm3": 4.082, "optical_permittivity_zz": 3.074, "gap_ev": {"r2scan": 3.266, "hse06": 4.392, "dielectric_dependent_pbe0": 5.903, "dielectric_dependent_pbe0_with_vibrations": 5.781}, "cations": {"Al": {"anions_around": 4.48, "median_bond_angstrom": 1.799}, "Ga": {"anions_around": 4.48, "median_bond_angstrom": 1.884}}, "largest_force_left_ev_angstrom": 0.025, "structure_from_learned_potential": {"lattice_angstrom": [[11.404, 0.0, 0.0], [0.0, 11.404, 0.0], [0.0, 0.0, 11.404]], "sites_fractional": [["O", 0.0135, 0.8452, 0.7286], ["O", 0.8997, 0.6965, 0.5834], ["O", 0.669, 0.6753, 0.727], ["O", 0.8781, 0.0134, 0.3154], ["Al", 0.3802, 0.4475, 0.7955], ["O", 0.4002, 0.1857, 0.6338], ["Al", 0.9054, 0.1648, 0.2931], ["O", 0.0952, 0.1053, 0.1916], ["Al", 0.8141, 0.6953, 0.1402], ["O", 0.4189, 0.7424, 0.7063], ["O", 0.1934, 0.1419, 0.5034], ["O", 0.8739, 0.4574, 0.0339], ["Ga", 0.7126, 0.0273, 0.3346], ["O", 0.878, 0.7621, 0.3412], ["Al", 0.6523, 0.3076, 0.2863], ["O", 0.1069, 0.5959, 0.6523], ["Al", 0.6809, 0.7302, 0.8724], ["Al", 0.1575, 0.8666, 0.7988], ["Al", 0.2973, 0.9916, 0.9417], ["Al", 0.2455, 0.2501, 0.6044], ["Ga", 0.0187, 0.1808, 0.5531], ["Ga", 0.522, 0.6363, 0.6493], ["Ga", 0.743, 0.0237, 0.8159], ["Ga", 0.2537, 0.363, 0.1866], ["O", 0.2796, 0.967, 0.0985], ["Al", 0.4407, 0.4866, 0.0235], ["Ga", 0.9148, 0.9436, 0.6563], ["O", 0.058, 0.8503, 0.1971], ["Al", 0.7962, 0.6199, 0.6626], ["O", 0.085, 0.3657, 0.1693], ["O", 0.5196, 0.2389, 0.3504], ["Al", 0.4308, 0.8685, 0.3906], ["O", 0.9836, 0.3991, 0.7456], ["O", 0.5926, 0.5157, 0.0167], ["Ga", 0.1935, 0.62, 0.9461], ["O", 0.656, 0.0687, 0.4866], ["Ga", 0.8337, 0.3559, 0.7017], ["Al", 0.6505, 0.9216, 0.5391], ["O", 0.5036, 0.8866, 0.5294], ["O", 0.7311, 0.0748, 0.9715], ["O", 0.2904, 0.8451, 0.8792], ["O", 0.9042, 0.0562, 0.7811], ["Ga", 0.9179, 0.483, 0.8782], ["Ga", 0.7003, 0.9235, 0.0522], ["O", 0.4694, 0.4925, 0.6837], ["O", 0.3002, 0.6112, 0.4833], ["O", 0.8273, 0.8526, 0.129], ["O", 0.0877, 0.809, 0.4886], ["O", 0.1405, 0.0057, 0.88], ["O", 0.7737, 0.39, 0.8488], ["O", 0.8537, 0.2282, 0.6061], ["Al", 0.1558, 0.147, 0.3467], ["Ga", 0.4742, 0.2697, 0.5084], ["O", 0.6692, 0.4389, 0.3542], ["O", 0.2354, 0.3816, 0.754], ["O", 0.8881, 0.6183, 0.7927], ["O", 0.4619, 0.9482, 0.738], ["O", 0.1638, 0.606, 0.1044], ["O", 0.0001, 0.0192, 0.546], ["Ga", 0.1583, 0.9552, 0.5153], ["O", 0.683, 0.6539, 0.2152], ["Ga", 0.7159, 0.4202, 0.0085], ["Al", 0.4436, 0.8312, 0.8523], ["Ga", 0.6361, 0.7094, 0.3575], ["O", 0.6795, 0.8665, 0.3954], ["Ga", 0.152, 0.3362, 0.8923], ["O", 0.3393, 0.3475, 0.5103], ["O", 0.3308, 0.542, 0.9137], ["Al", 0.1078, 0.4502, 0.6685], ["O", 0.2742, 0.2275, 0.2835], ["O", 0.4578, 0.952, 0.9584], ["O", 0.4393, 0.9873, 0.2896], ["O", 0.8975, 0.2012, 0.1416], ["O", 0.6726, 0.3077, 0.125], ["O", 0.6184, 0.3191, 0.5605], ["O", 0.5752, 0.8384, 0.1204], ["Ga", 0.4164, 0.1512, 0.2626], ["O", 0.0152, 0.2119, 0.3884], ["Al", 0.9728, 0.7134, 0.4481], ["Al", 0.0453, 0.1121, 0.8201], ["Al", 0.0989, 0.6957, 0.2201], ["Ga", 0.2479, 0.4674, 0.4511], ["O", 0.7598, 0.2045, 0.3296], ["O", 0.1121, 0.7172, 0.8535], ["O", 0.6363, 0.1293, 0.7382], ["Al", 0.3762, 0.8704, 0.6263], ["Ga", 0.3922, 0.2415, 0.0003], ["O", 0.2448, 0.7441, 0.2766], ["Al", 0.2077, 0.7229, 0.4342], ["O", 0.7814, 0.4766, 0.6052], ["O", 0.4005, 0.3709, 0.1189], ["Al", 0.9151, 0.8793, 0.2524], ["O", 0.2827, 0.4846, 0.292], ["O", 0.2292, 0.9227, 0.6651], ["O", 0.1825, 0.9934, 0.3504], ["Al", 0.666, 0.4625, 0.5009], ["Ga", 0.0221, 0.4998, 0.1034], ["O", 0.7392, 0.6784, 0.0045], ["Al", 0.5805, 0.6771, 0.0771], ["O", 0.4549, 0.1347, 0.109], ["O", 0.1342, 0.3729, 0.5403], ["Ga", 0.6993, 0.1789, 0.5925], ["O", 0.7165, 0.8792, 0.8863], ["O", 0.226, 0.2733, 0.0229], ["Ga", 0.745, 0.1655, 0.0988], ["O", 0.9555, 0.6357, 0.1604], ["Ga", 0.4562, 0.9568, 0.1194], ["O", 0.0813, 0.4811, 0.9353], ["O", 0.3056, 0.8468, 0.4789], ["O", 0.3542, 0.1331, 0.877], ["Al", 0.0141, 0.6904, 0.725], ["O", 0.436, 0.6166, 0.1209], ["O", 0.6706, 0.0438, 0.1809], ["Ga", 0.4659, 0.1051, 0.76], ["Al", 0.1653, 0.9611, 0.2003], ["O", 0.0792, 0.6304, 0.3676], ["O", 0.6204, 0.6166, 0.5065], ["O", 0.4751, 0.7307, 0.3347], ["Ga", 0.3609, 0.6311, 0.2613], ["O", 0.4504, 0.3589, 0.901], ["O", 0.0305, 0.228, 0.9243], ["O", 0.7551, 0.9276, 0.6518], ["O", 0.5338, 0.7227, 0.9192], ["O", 0.1067, 0.1935, 0.6979], ["Ga", 0.0537, 0.2204, 0.0874]]}, "structure_after_r2scan": {"lattice_angstrom": [[11.213, 0.026, 0.28], [0.026, 11.573, 0.328], [0.28, 0.328, 11.357]], "sites_fractional": [["O", 0.001, 0.8354, 0.7341], ["O", 0.8998, 0.6851, 0.5869], ["O", 0.6694, 0.6858, 0.7404], ["O", 0.88, 0.0134, 0.3162], ["Al", 0.4014, 0.4352, 0.7779], ["O", 0.3919, 0.1663, 0.6272], ["Al", 0.9172, 0.1629, 0.2875], ["O", 0.0864, 0.1112, 0.2], ["Al", 0.8167, 0.6975, 0.1378], ["O", 0.412, 0.74, 0.7155], ["O", 0.1961, 0.1487, 0.498], ["O", 0.8743, 0.4733, 0.0357], ["Ga", 0.7135, 0.045, 0.3451], ["O", 0.8589, 0.7532, 0.3514], ["Al", 0.6591, 0.3186, 0.3029], ["O", 0.1172, 0.6018, 0.6298], ["Al", 0.6776, 0.7429, 0.8809], ["Al", 0.1455, 0.8568, 0.803], ["Al", 0.2774, 0.986, 0.9425], ["Al", 0.2476, 0.2447, 0.5993], ["Ga", 0.0217, 0.1785, 0.5528], ["Ga", 0.5312, 0.6543, 0.6557], ["Ga", 0.7383, 0.0328, 0.8298], ["Ga", 0.2582, 0.3644, 0.1722], ["O", 0.2662, 0.9722, 0.1012], ["Al", 0.4518, 0.5079, 0.0219], ["Ga", 0.9072, 0.9419, 0.6653], ["O", 0.0534, 0.8496, 0.2103], ["Al", 0.7892, 0.6134, 0.6712], ["O", 0.0856, 0.3685, 0.1656], ["O", 0.5254, 0.2305, 0.3466], ["Al", 0.4324, 0.868, 0.3897], ["O", 0.9919, 0.4029, 0.7353], ["O", 0.5947, 0.5026, 0.9623], ["Ga", 0.2046, 0.6075, 0.9292], ["O", 0.6505, 0.0774, 0.4988], ["Ga", 0.8387, 0.3539, 0.7065], ["Al", 0.6441, 0.9283, 0.5458], ["O", 0.4964, 0.8908, 0.5285], ["O", 0.734, 0.0867, 0.9806], ["O", 0.2768, 0.8388, 0.8901], ["O", 0.9002, 0.0554, 0.7822], ["Ga", 0.9292, 0.473, 0.8768], ["Ga", 0.7049, 0.9398, 0.0666], ["O", 0.4983, 0.4976, 0.6612], ["O", 0.3123, 0.5992, 0.4506], ["O", 0.8277, 0.8545, 0.134], ["O", 0.0797, 0.8031, 0.4805], ["O", 0.123, 0.9923, 0.8811], ["O", 0.7966, 0.3651, 0.8654], ["O", 0.8567, 0.2306, 0.6119], ["Al", 0.1597, 0.15, 0.347], ["Ga", 0.4793, 0.2497, 0.5051], ["O", 0.6404, 0.4377, 0.3858], ["O", 0.2444, 0.3882, 0.7409], ["O", 0.8889, 0.6076, 0.7935], ["O", 0.4518, 0.9458, 0.7368], ["O", 0.1676, 0.6076, 0.0901], ["O", 0.0009, 0.0185, 0.5519], ["Ga", 0.1505, 0.9414, 0.5145], ["O", 0.6834, 0.6648, 0.223], ["Ga", 0.7194, 0.4225, 0.0068], ["Al", 0.4341, 0.8352, 0.8586], ["Ga", 0.6568, 0.7235, 0.3689], ["O", 0.6801, 0.8839, 0.4001], ["Ga", 0.1596, 0.3303, 0.8786], ["O", 0.3534, 0.3463, 0.5118], ["O", 0.3512, 0.532, 0.898], ["Al", 0.1188, 0.4563, 0.6539], ["O", 0.2795, 0.2277, 0.2712], ["O", 0.4437, 0.955, 0.9547], ["O", 0.4306, 0.9904, 0.2866], ["O", 0.8983, 0.2083, 0.1364], ["O", 0.6757, 0.3216, 0.1395], ["O", 0.6082, 0.3062, 0.5767], ["O", 0.5698, 0.858, 0.1267], ["Ga", 0.4262, 0.1532, 0.2549], ["O", 0.0153, 0.2125, 0.3883], ["Al", 0.9674, 0.7053, 0.4469], ["Al", 0.0416, 0.1098, 0.8207], ["Al", 0.1069, 0.6957, 0.2131], ["Ga", 0.2582, 0.4522, 0.4341], ["O", 0.7695, 0.2113, 0.3356], ["O", 0.1186, 0.7004, 0.8345], ["O", 0.6287, 0.122, 0.748], ["Al", 0.3692, 0.8677, 0.6289], ["Ga", 0.392, 0.2391, 0.983], ["O", 0.2509, 0.7406, 0.269], ["Al", 0.205, 0.7141, 0.4315], ["O", 0.7593, 0.4726, 0.6273], ["O", 0.4041, 0.3741, 0.0872], ["Al", 0.9034, 0.8761, 0.2626], ["O", 0.2892, 0.4766, 0.2757], ["O", 0.2191, 0.9147, 0.6644], ["O", 0.1808, 0.996, 0.3558], ["Al", 0.6281, 0.4637, 0.5372], ["Ga", 0.0235, 0.5049, 0.1012], ["O", 0.7303, 0.6843, 0.0134], ["Al", 0.5807, 0.7065, 0.0966], ["O", 0.458, 0.1374, 0.0973], ["O", 0.1391, 0.3749, 0.5313], ["Ga", 0.7017, 0.1784, 0.6033], ["O", 0.7178, 0.8881, 0.9007], ["O", 0.2252, 0.2739, 0.0188], ["Ga", 0.7424, 0.1793, 0.1037], ["O", 0.9593, 0.6401, 0.1605], ["Ga", 0.4426, 0.967, 0.1148], ["O", 0.0916, 0.4729, 0.9288], ["O", 0.3021, 0.8313, 0.4809], ["O", 0.3275, 0.1258, 0.8756], ["Al", 0.014, 0.6842, 0.7124], ["O", 0.4555, 0.6126, 0.1329], ["O", 0.6716, 0.0558, 0.1922], ["Ga", 0.4537, 0.1019, 0.7651], ["Al", 0.1536, 0.9657, 0.2108], ["O", 0.0778, 0.6296, 0.3643], ["O", 0.6351, 0.6338, 0.5185], ["O", 0.4883, 0.7378, 0.3374], ["Ga", 0.374, 0.6293, 0.2806], ["O", 0.4569, 0.3123, 0.848], ["O", 0.0364, 0.2241, 0.9196], ["O", 0.7485, 0.9236, 0.6541], ["O", 0.5273, 0.7357, 0.9346], ["O", 0.1091, 0.192, 0.6957], ["Ga", 0.0591, 0.2272, 0.0837]]}, "run_times": ["r²SCAN and HSE06 on the channel in our DFT code, 2 runs (3 to 12 atoms): 17 to 235 s each on 16 vCPUs (AMD EPYC, Intel Xeon).", "melt, quench and vibrations of the glass with PET-MAD, 6 runs (125 atoms): 2,563 to 3,198 s each on 4 vCPUs (AMD EPYC).", "r²SCAN relaxation of the glass in our DFT code, 6 runs (125 atoms): 83 to 258 s each on 16 vCPUs (AMD EPYC).", "levels of the glass in our DFT code, once with HSE06 and twice with dielectric-dependent PBE0, 6 runs (125 atoms): 264 to 330 s each on 16 vCPUs (AMD EPYC).", "melt and quench of the film with PET-MAD, 16 runs (182 atoms): 2,465 to 5,825 s each on 4 vCPUs (AMD EPYC).", "relaxation of the sheet on the film with PET-MAD and D3, 16 runs (218 atoms): 410 to 1,453 s each on 4 vCPUs (AMD EPYC).", "r²SCAN+rVV10 relaxation of the stack in our DFT code, 16 runs (218 atoms): 96 to 310 s each on 16 vCPUs (AMD EPYC, Intel Xeon)."]}